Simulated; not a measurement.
{"formula": "SrPdAu2", "space_group": "R-3m", "property": "band gap", "method": {"name": "HSE06, without phonons or spin–orbit coupling", "program": "dft", "known_error": "In our tests HSE06 closed several narrow gaps, of up to 0.3 eV, and an optical one of 0.75 eV. A zero can also be false where the real crystal has a lower symmetry."}, "structure": {"cell": {"a": 5.636, "c": 27.504}, "sites": [["Sr", "3a", 0, 0, 0], ["Sr", "6c", 0, 0, 0.1412], ["Pd", "3b", 0, 0, 0.5], ["Pd", "6c", 0, 0, 0.3327], ["Au", "18h", 0.1659, 0.8341, 0.2506]], "relaxed_in": "r²SCAN", "starting_structure": "a calculated one from the Alexandria database"}, "values": {"band_gap_eV": 0.0, "band_gap_with_spin_orbit_eV": null}, "ground_state": {"method": "r²SCAN", "program": "dft", "energy_above_hull_meV_per_atom": 33, "band_gap_eV": 0.0, "band_gap_with_spin_orbit_eV": 0.0, "magnetic_order": "none"}, "notes_on_the_results": {"notes": ["HSE06 with spin–orbit coupling wasn't run, since so plain a metal would have no gap with it either."]}, "run_times": {"this_property": ["HSE06 single point with band energies (12 atoms, 64 k-points, bands at 5 k-points): 47 s on 16 vCPUs (AMD EPYC)."]}}